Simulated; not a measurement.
{"formula": "RuPdZnSn", "space_group": "Pmmm", "property": "optical response and colour of a metal", "method": {"name": "r²SCAN", "program": "dft", "known_error": "In our tests on 21 metals, its reflectance near 633 nm missed the measured one by 4 percentage points in the median, but by 19 to 28 in copper, TiN and AuAl₂, and in an earlier test by 38 in VN."}, "notes": ["The spectrum is that of independent particles, without local fields or spin–orbit coupling. The free electrons' damping isn't calculated, but taken as 0.1 eV. The transitions between bands are smeared by 0.1 eV, and their lifetimes, which would smooth peaks and dips, are left out.", "A reflectance is a flat surface's at normal incidence, and the colour is that of its mirror reflection in daylight. They and ε are means over polarisations. The film is free-standing and has that mean ε, and the sunlight is AM1.5G. The sphere is far smaller than the wavelength, and a value for a range is a mean over photon energy.", "The lowest plasmon is taken as the first energy at which ε₁ rises through zero with an ε₂ under 2, or under 5 if that zero is sharp. The strongest peak of energy loss can lie far higher. Over 8 eV ε₁ often grazes zero, so the plasmon can be many eV wide, and another zero could have counted. Its energy hasn't been tested against measurement."], "structure": {"cell": {"a": 3.199, "b": 4.333, "c": 4.434}, "sites": [["Ru", "1a", 0, 0, 0], ["Pd", "1g", 0, 0.5, 0.5], ["Zn", "1d", 0.5, 0, 0.5], ["Sn", "1f", 0.5, 0.5, 0]], "relaxed_in": "r²SCAN", "starting_structure": "a calculated one from the Alexandria database"}, "values": {"unscreened_plasma_energy_of_free_electrons_eV": 4.74, "least_unscreened_plasma_energy_over_polarisations_eV": 4.5, "polarisation_of_plasmon_and_onset": "along b", "lowest_plasmon_eV": 17.69, "interband_onset_eV": null, "reflectance_percent": {"450 nm": 44, "550 nm": 42, "633 nm": 47, "650 nm": 48}, "permittivity_at_633_nm": {"ε1": 0.78, "ε2": 14}, "interband_ε2": {"0.5 eV": 20, "0.75 eV": 21, "1 eV": 22, "1.25 eV": 26, "1.5 eV": 19, "2 eV": 13, "3 eV": 13, "5 eV": 8.5}, "colour_CIELAB": {"L*": 72, "a*": 3, "b*": -1, "C*": 3}, "sunlight_absorbed_by_an_opaque_piece_percent": 47, "daylight_through_a_10_nm_film_percent": 33, "width_of_hyperbolic_range_eV": 0.0, "absorption_of_a_small_sphere_in_water_um2_per_um3": {"400 to 700 nm": 16, "700 to 1350 nm": 6.3}, "mean_interband_ε2_from_800_to_2500_nm": 22}, "ground_state": {"method": "r²SCAN", "program": "dft", "energy_above_hull_meV_per_atom": 86, "magnetic_order": "none"}, "notes_on_the_results": {"notes": ["The free electrons' plasma energy is 4.74 eV (4.5 along a, 5.2 along b and 4.5 along c). The plasmon is given for light polarised along b, where the crystal conducts best. That polarisation's ε₁ first rises through zero at 2.29 eV, but with an ε₂ of 11 that is too damped to count as a plasmon. The lowest zero that is sharp, or has little loss, is the plasmon at 17.69 eV.", "Up to 8 eV, the mean ε₂ of the transitions between bands has local peaks of 26 at 1.2 eV and 10 at 5.8 eV. For light polarised along b, the ε₂ of the transitions between bands is already over 1 at 0.3 eV, the lowest energy that is looked at, so no onset is given. A clear window, in which it stays under 1 just above the plasmon, is looked for only where the plasmon lies under 5 eV.", "At 633 nm, by axis, ε is 5.3 + 19i along a, −4.1 + 14i along b and 1.2 + 8.7i along c. Depending on the polarisation, it reflects 49% along a, 54% along b and 37% along c, a contrast of 17 points.", "The absorption of a small sphere of it in water has no strong, clear peak between 0.5 and 5 eV, but rises to 40 μm² per μm³ by 5 eV. The sphere's plasmon needs ε₁ near −3.5 and a small ε₂.", "From 0.91 eV to 2.28 eV, ε₁ is negative for one polarisation and positive for another, and that is the widest of several such stretches. But to count as hyperbolic it has to be larger in size than ε₂ in both, and no such range is 0.05 eV wide. Within that stretch it comes nearest at 1.46 eV, where ε is 12 + 20i along a, −8.5 + 21i along b and −12 + 21i along c."]}, "run_times": {"this_property": ["r²SCAN single point with independent-particle optics (4 atoms, 980 k-points, 490-point k-mesh for the optics, 61 bands, k·p interpolation between the k-points): 31 s on 4 vCPUs (AMD EPYC)."]}}